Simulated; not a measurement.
{"formula": "DyNi10Si2", "space_group": "P4/nmm", "property": "plasma frequency and Fermi velocity", "method": {"name": "r²SCAN", "program": "Our DFT code and BoltzTraP2 26.3.1", "known_error": "In our tests on 28 metals, its plasma frequencies missed the measured ones by 13% in the median and were mostly too high, most of all in the magnets Fe and FeSn, at 1.7 and 2.6 times the measured."}, "notes": ["BoltzTraP2 interpolated the bands from 1179 irreducible k-points. The sums over the Fermi surface are at 300 K, without spin–orbit coupling. The plasma frequency is Drude's, unscreened. All electrons are taken to have one mean free path λ, which isn't calculated. Correlations that make electrons heavier are left out.", "These are the figures of the magnetic order that is given, and can change much with that order.", "The remaining notes are on the crystal's structure and ground state.", "Dy is calculated as trivalent, with its 4f electrons held in the core, so their moment and levels are left out. Its PAW file is pslibrary's, regenerated with an added f projector that was set by agreement with VASP."], "caution": "The crystal's structure or ground state is in some doubt; see the notes after the results.", "structure": {"origin_choice": 2, "cell": {"a": 8.097, "c": 4.626}, "sites": [["Dy", "2c", 0.25, 0.25, 0.2188], ["Ni", "4d", 0, 0, 0], ["Ni", "8i", 0.25, 0.0249, 0.7279], ["Ni", "8i", 0.25, 0.6037, 0.2376], ["Si", "4e", 0, 0, 0.5]], "relaxed_in": "r²SCAN", "starting_structure": "a measured one from the Crystallography Open Database"}, "values": {"plasma_frequency_eV": 2.42, "rms_fermi_velocity_1e5_m_per_s": 1.88, "resistivity_times_mean_free_path_1e-16_ohm_m2": 18.0, "lowest_plasma_frequency_eV": 2.04, "highest_plasma_frequency_eV": 2.6, "resistivity_times_mean_free_path_along_best_axis_1e-16_ohm_m2": 16.5, "resistivity_times_mean_free_path_along_worst_axis_1e-16_ohm_m2": 21.9}, "ground_state": {"method": "r²SCAN", "program": "our DFT code", "energy_above_hull_meV_per_atom": 13, "magnetic_order_without_4f_moments": "antiferromagnetic", "kind_of_order_is_decided_in_this_method": false}, "notes_on_the_results": {"notes": ["The plasma frequency is 2.60 eV in the ab plane and 2.04 along c, with a root mean square of 2.42. On their own k-mesh, these sums have 0.74 states per eV and atom at the Fermi level.", "The resistivity times λ is 16.5 × 10⁻¹⁶ Ω m² in the ab plane and 21.9 along c, with a harmonic mean of 18.0.", "The remaining notes are on the crystal's structure and ground state.", "The magnetic order is undecided, since the lowest states are too close to rank with confidence. DFT often gives a metal weak moments, outside its 4f shells, that the real one lacks, so this one's may not be real. In the real crystal, ordered 4f spins can induce such weak moments, and set their order."]}, "run_times": {"this_property": ["Our DFT code, r²SCAN single point with band energies, 20 runs (26 atoms, 300 k-points, spin-polarised): from 80 s (bands at 80 k-points) to 4.2 min (bands at 160 k-points) on 16 vCPUs, summing to 54 min.", "BoltzTraP2, band interpolation and Boltzmann transport, 5 runs (26 atoms): from 6 s (32 bands, 36 irreducible k-points) to 21 s (34 bands, 1,179 irreducible k-points) on 4 vCPUs (AMD EPYC), summing to 53 s.", "Together these used 14 vCPU-hours."]}}